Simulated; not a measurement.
{"formula": "Ta2CoAu", "space_group": "P4mm", "property": "orbital make-up of the electronic states", "method": {"name": "r²SCAN, with Löwdin's projections of the states", "program": "our DFT code", "known_error": "In our tests on 61 crystals, our DFT code and VASP agreed within 0.05 eV on a centre and 1 point on a share nine times in ten, but another choice of orbitals often changes a share by 10 to 60% of itself, and typically moves a centre by 0.1 eV, or by 0.3 for an early metal's d and 0.7 for a metal's p."}, "notes": ["Our DFT code projects the states on free atoms' orbitals, made orthogonal by Löwdin's method, and our own script averages over energy, so counts and shares are approximate.", "A shell's centre is the mean energy of the middle 80% of its filled states, over all its element's atoms, and its marks are the means around their 10% and 90% points. Its count includes its share of the bonds, so a formally empty shell has one too.", "Energies are from the Fermi level, and states are counted down to −12 eV, or −17 for Ta 5d. A shell may have gaps between its marks, so its centre is a mean and needn't be a level. Weight in a distant band can pull a mark far out, and the centre too.", "Densities of states are of both spins, and are converged to about 5%, except beside narrow peaks and in dips. Those at the Fermi level are averaged over about 0.1 eV, so beside a steep edge they take in its tail.", "The rest of the states lies in shells that aren't named, such as most elements' outer s, or in no orbital, as between the atoms. Most metals' empty p shells aren't projected on, so their neighbours' counts and shares take in part of that weight.", "These states are calculated without spin–orbit coupling, which would split Au 5d and Ta 5d.", "The remaining notes are on the crystal's structure and ground state.", "r²SCAN puts the magnetic metals Cr, Fe and Co too low in energy beside many of their compounds, so one that has been made can seem unstable, most of all where that element is among its competing phases.", "r²SCAN can give a metal moments that are too large, or that the real one lacks, and can choose the wrong order."], "values": {"filled_shells": {"Ta 5d": {"electrons_per_atom": 4.0, "centre_eV": -2.71, "lower_mark_eV": -5.8, "upper_mark_eV": -0.8}, "Co 3d": {"electrons_per_atom": 7.9, "centre_eV": -2.01, "lower_mark_eV": -3.8, "upper_mark_eV": -0.7}, "Au 5d": {"electrons_per_atom": 9.5, "centre_eV": -5.79, "lower_mark_eV": -6.8, "upper_mark_eV": -3.4}}, "states_at_the_fermi_level_per_eV_per_atom": 0.38, "mean_states_per_eV_per_atom_in_ranges_from_the_fermi_level": {"−1.5 to 0 eV": 0.87, "−0.3 to 0 eV": 0.56, "0 to 0.3 eV": 0.44, "0 to 1.5 eV": 0.75}, "shares_at_the_fermi_level_percent": {"Ta 5d": 55, "Co 3d": 20, "Au 5d": 4, "the rest": 22}, "states_at_the_fermi_level_per_eV_per_atom_of_its_element": {"Ta 5d": 0.42, "Co 3d": 0.3, "Au 5d": 0.061}}, "structure": {"cell": {"a": 3.22, "c": 6.137}, "sites": [["Ta", "1a", 0, 0, 0], ["Ta", "1b", 0.5, 0.5, 0.2916], ["Co", "1a", 0, 0, 0.492], ["Au", "1b", 0.5, 0.5, 0.7444]], "relaxed_in": "r²SCAN", "starting_structure": "a calculated one from the Alexandria database"}, "ground_state": {"method": "r²SCAN", "program": "our DFT code", "energy_above_hull_meV_per_atom": 106, "magnetic_order": "antiferromagnetic"}, "notes_on_the_results": {"notes": ["Within 1.5 eV of the Fermi level the density of states, per eV and atom and averaged over about 0.1 eV, is highest (1.34) at +0.65 eV. It stays above half of that from +0.48 to +1.38 eV. Within 1.5 eV of the Fermi level it is lowest (0.38) at the Fermi level."]}, "run_times": {"this_property": ["Our DFT code, r²SCAN single point with density of states (8 atoms, 363 k-points, 2,400-point k-mesh for the density of states, spin-polarised): 31 s on 16 vCPUs (AMD EPYC)."]}}